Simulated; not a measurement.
{"formula": "Mg6IrAg5", "space_group": "Immm", "property": "electric field gradients and quadrupole couplings", "method": {"name": "r²SCAN", "program": "dft", "known_error": "These runs use's own PAW data, which differ from the ground state's."}, "notes": ["The gradients are for atoms at rest. Vzz is the tensor's principal value of largest size. A coupling is the size of eQVzz/h, for the isotope's tabulated quadrupole moment Q (Stone, IAEA, INDC(NDS)-0833, 2021). A site's number counts its element's sites in the structure's order.", "Spin–orbit coupling is left out, which can move the gradients at and beside Ir. In our tests it moved some heavy elements' by next to nothing, and Bi's in Bi₂Se₃ by over half."], "caution": "Some of these results are doubtful; see the notes after them.", "values": {"sites": {"Mg1": {"Vzz_1e21_V_per_m2": -1.1, "asymmetry": 0.62, "isotope": "25Mg", "quadrupole_coupling_size_MHz": 5.29, "highest_NQR_line_MHz": 1.49}, "Mg2": {"Vzz_1e21_V_per_m2": -1.08, "asymmetry": 0.08, "isotope": "25Mg", "quadrupole_coupling_size_MHz": 5.21, "highest_NQR_line_MHz": 1.56}, "Ir": {"Vzz_1e21_V_per_m2": 2.66, "asymmetry": 0.3, "Vzz_axis": "along a", "isotope": "191Ir", "quadrupole_coupling_size_MHz": 52.5, "highest_NQR_line_MHz": 26.7}, "Ag1": {"Vzz_1e21_V_per_m2": -7.04, "asymmetry": 0.37}, "Ag2": {"Vzz_1e21_V_per_m2": 2.63, "asymmetry": 0.43}, "Ag3": {"Vzz_1e21_V_per_m2": null}}}, "structure": {"cell": {"a": 4.624, "b": 6.481, "c": 13.923}, "sites": [["Mg", "4g", 0, 0.2322, 0], ["Mg", "8l", 0, 0.2582, 0.3408], ["Ir", "2b", 0, 0.5, 0.5], ["Ag", "2c", 0.5, 0.5, 0], ["Ag", "4i", 0, 0, 0.1726], ["Ag", "4j", 0.5, 0, 0.3309]], "relaxed_in": "r²SCAN", "starting_structure": "a calculated one from the Alexandria database"}, "ground_state": {"method": "r²SCAN", "program": "dft", "energy_above_hull_meV_per_atom": 5, "magnetic_order": "none"}, "notes_on_the_results": {"notes": ["In 10²¹ V/m², Vzz comes out as −0.67 (asymmetry 0.69) at Ag3. That isn't given as a value, since it changes much with the k-points.", "At Ir, a coarser mesh of k-points changes the gradient by 18%.", "By Löwdin's projections in the DFT code, Ir's d orbitals hold 8.77 electrons, and dxy + dx²−y² − (dxz + dyz)/2 − dz² is −0.03, with z along the axis of Vzz. These counts move charge from anions to cations, so they compare only between sites with like neighbours, and to about 0.03 electron. A positive imbalance makes Vzz more positive, but uneven p orbitals, which aren't counted, often outweigh it.", "The gradient at Ir is less sure than the known error says.", "At Mg1, Mg2, Ag1 and Ag2, a coarser mesh of k-points may change the gradient by up to a quarter, or by 0.04 × 10²¹ V/m² where it is small."]}, "run_times": {"this_property": ["r²SCAN single point with electric field gradients (12 atoms, 960 k-points): 83 s on 4 vCPUs (Intel Xeon).", "r²SCAN single point with electric field gradients on a coarser k-mesh as a check (12 atoms, 480 k-points): 96 s on 4 vCPUs (Intel Xeon).", "r²SCAN single point (12 atoms, 480 k-points): 11 s on 16 vCPUs (AMD EPYC).", "Together these used 15 vCPU-minutes."]}}